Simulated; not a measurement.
{"formula": "Rb2LiNbSe4", "space_group": "Fddd", "property": "relaxed structure and formation energy", "method": {"name": "r²SCAN+rVV10", "program": "dft"}, "notes": ["A learned potential took the relaxation's first steps, and DFT finished it. No distortion of lower symmetry was looked for, except any that an order of spins or orbitals brings, so the crystal may be unstable against one.", "The hull is built from a list of measured and predicted phases of these elements, in the same method. Most of those were relaxed by a learned potential and then loosely by DFT, which in a few left the potential's cell as it was.", "In our tests the cohesive energies of 22 transition metals missed by 0.4 eV per atom on average, and a compound carries its elements' errors in proportion.", "The formation energy is relative to bcc Rb, bcc Li, bcc Nb and trigonal Se.", "The gap in r²SCAN+rVV10 is typically 20 to 30% too narrow, by our tests."], "values": {"formation_energy_eV_per_atom": -1.271, "energy_above_hull_meV_per_atom": 23, "cohesive_energy_eV_per_atom": 3.88, "band_gap_eV": 1.95, "gap_is_direct": false, "least_direct_gap_eV": 2.01, "density_g_per_cm3": 3.86, "volume_Å3_per_atom": 31.55, "magnetic_order": "none", "dimensions_of_bonding": 3, "is_polar": false, "nearest_neighbours_Å": {"Nb–Se": 2.4, "Li–Se": 2.51, "Rb–Se": 3.58}, "neighbours": {"Rb": "8 Se at 3.58 to 3.73 Å", "Li": "4 Se at 2.51 Å [LiSe₄ tetrahedron, angles 101 to 115°]", "Nb": "4 Se at 2.40 Å [NbSe₄ tetrahedron]", "Se": "1 Nb at 2.40 Å, 1 Li at 2.51 Å and 4 Rb at 3.58 to 3.73 Å"}, "shortest_distances_of_other_pairs_Å": {"Li–Nb": 3.02}, "lowest_mixture_of_other_formulas": [{"formula": "Rb3NbSe4", "space_group": "Pnma", "share_of_atoms": 0.667, "formation_energy_eV_per_atom": -1.34, "structure_is_by_analogy": true}, {"formula": "Li2Se", "space_group": "Fm-3m", "share_of_atoms": 0.172, "formation_energy_eV_per_atom": -1.42, "structure_is_from": "the Materials Project"}, {"formula": "NbSe3", "space_group": "P2_1/m", "share_of_atoms": 0.104, "formation_energy_eV_per_atom": -0.801, "structure_is_from": "the Materials Project"}, {"formula": "Li9Nb14Se28", "space_group": "P-1", "share_of_atoms": 0.057, "formation_energy_eV_per_atom": -1.204, "structure_is_by_analogy": true}], "energy_above_that_mixture_meV_per_atom": 19}, "structure": {"origin_choice": 2, "cell": {"a": 6.035, "b": 13.638, "c": 24.532}, "sites": [["Rb", "16g", 0.125, 0.125, 0.3026], ["Li", "8a", 0.125, 0.125, 0.125], ["Nb", "8b", 0.125, 0.125, 0.625], ["Se", "32h", 0.1104, 0.273, 0.82]], "relaxed_in": "r²SCAN+rVV10", "before_relaxation": {"source": "a calculated one from the Alexandria database", "space_group": "Fddd", "origin_choice": 2, "cell": {"a": 6.121, "b": 14.148, "c": 25.262}, "sites": [["Rb", "16g", 0.125, 0.125, 0.3039], ["Li", "8a", 0.125, 0.125, 0.125], ["Nb", "8b", 0.125, 0.125, 0.625], ["Se", "32h", 0.1081, 0.2756, 0.8209]]}}, "notes_on_the_results": {"notes": ["Through its 4 Se, Li shares edges with 2 Nb. Through its 4 Se, Nb shares edges with 2 Li. That count leaves out Rb.", "The crystal lies 23 meV per atom above another structure of this formula, one built by analogy with a form of Cs₂LiNbSe₄, in space group Fddd too but with its atoms arranged differently. That structure has a formation energy of −1.294 eV per atom and 31.6 Å³ per atom, and is listed with 16 atoms in its primitive cell. On its own mesh of k-points, that structure's gap is 2.1 eV in r²SCAN+rVV10.", "The relaxed crystal is itself among the listed phases, one from Alexandria.", "No moments survive from a start with parallel spins.", "The band gap is indirect, from a point near k = (0.52, 0, 0) to Γ. The least direct gap lies at Γ. Here k is in the reciprocal axes of the conventional cell."], "on_the_method": {"known_error": "On compounds with a large volume per atom in our tests, it missed measured formation enthalpies by 0.06 eV per atom and volumes by 1.7% on average. Its competing phases and elements may have used any of our builds. Put on one zero, their energies agreed within 0.13 meV per atom in nine of ten, but about one magnetic run in fifty ended in another state."}}, "run_times": {"relaxation_and_ground_state": ["The learned potential PET-MAD, first guess at the structure, which DFT may not use (16 atoms): 19 s on 4 vCPUs (AMD EPYC).", "r²SCAN+rVV10 single point, 2 runs (16 atoms): 31 s (20 k-points, spin-polarised) and 34 s (80 k-points) on 4 vCPUs (Intel Xeon).", "r²SCAN+rVV10 relaxation (16 atoms, 20 k-points, 6 steps): 42 s on 4 vCPUs (Intel Xeon Platinum 8488C).", "r²SCAN+rVV10 single point with band energies, 3 runs (16 atoms, 20 k-points): from 32 s (bands at 27 k-points) to 55 s (bands at 45 k-points) on 4 vCPUs (Intel Xeon), summing to 2.1 min.", "Together these used 17 vCPU-minutes."]}}